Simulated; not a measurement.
{"formula": "La4InSbS9", "space_group": "P4_12_12", "property": "the gap and the moments in HISS, a hybrid with two range separations", "method": {"name": "a middle-range hybrid, starting from the crystal as relaxed in r²SCAN", "program": "dft", "run_in": "HISS", "in_general": "HISS has exact exchange only at middle range (Lucero et al., 2012). Spin–orbit coupling and zero-point motion are left out. Allowing for those, in our tests it usually beat HSE06 in main-group semiconductors above 1.5 eV (tetrahedral ones mostly within 0.3), copper and silver halides, and wide-gap ionic crystals, though there it stays too narrow. Narrower gaps were too wide, and transition-metal oxides' by up to 3 eV. The DFT code gives the levels and the moments, and our own scripts find the band edges among them.", "caveats": ["The authors of HISS fitted its three parameters partly to the band gaps of a small set of solids, and this crystal may have been among them."]}, "notes": ["The DFT code calculated the crystal as relaxed in r²SCAN, with no atom moved, in HISS, which has exact exchange only at middle range, on PBE: at most 36%, where two electrons are 0.8 Å apart, and none where they meet or are far apart."], "structure": {"cell": {"a": 10.36, "c": 28.413}, "sites": [["La", "8b", 0.0007, 0.2333, 0.1991], ["La", "8b", 0.0101, 0.351, 0.0517], ["La", "8b", 0.0566, 0.7279, 0.9072], ["La", "8b", 0.06, 0.2748, 0.9105], ["In", "8b", 0.0122, 0.7966, 0.0468], ["Sb", "8b", 0.0085, 0.1346, 0.6935], ["S", "4a", 0.1813, 0.1813, 0], ["S", "4a", 0.8095, 0.8095, 0], ["S", "8b", 0.0033, 0.6049, 0.0981], ["S", "8b", 0.0001, 0.4967, 0.717], ["S", "8b", 0.0049, 0.983, 0.103], ["S", "8b", 0.0108, 0.1727, 0.7877], ["S", "8b", 0.0194, 0.8134, 0.8001], ["S", "8b", 0.1744, 0.7017, 0.626], ["S", "8b", 0.1869, 0.2991, 0.1273], ["S", "8b", 0.1941, 0.7982, 0.5049]], "relaxed_in": "r²SCAN", "starting_structure": "a measured one from the Crystallography Open Database"}, "values": {"band_gap_by_HISS_in_eV": 3.61, "excess_of_the_least_direct_gap_over_the_band_gap_by_HISS_in_eV": 0}, "notes_on_the_results": {"notes": ["Band gap (HISS): 3.61 eV, direct, at Γ. r²SCAN's own gap is 2.66 eV, from Γ to M, and its least direct gap is 2.68 eV."]}, "run_times": {"this_calculation": ["HISS single point (120 atoms, 4 k-points): 2.3 h on 32 vCPUs (AMD EPYC)."]}}